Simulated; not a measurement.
{"formula": "Cs2PaI4Br2", "space_group": "C2/m", "property": "orbital make-up of the electronic states", "method": {"name": "r²SCAN+rVV10, with Löwdin's projections of the states", "program": "our DFT code", "known_error": "In our tests on 61 crystals, our DFT code and VASP agreed within 0.05 eV on a centre and 1 point on a share nine times in ten, but another choice of orbitals often changes a share by 10 to 60% of itself, and typically moves a centre by 0.1 eV, or by 0.3 for an early metal's d and 0.7 for a metal's p."}, "notes": ["Our DFT code projects the states on free atoms' orbitals, made orthogonal by Löwdin's method, and our own script averages over energy, so counts and shares are approximate.", "A shell's centre is the mean energy of the middle 80% of its filled states, over all its element's atoms, and its marks are the means around their 10% and 90% points. Its count includes its share of the bonds, so a formally empty shell has one too.", "Energies are from the valence-band top, and states are counted down to −12 eV, or −17 for Cs 5p, Pa 6d, I 5p and Br 4p. A shell may have gaps between its marks, so its centre is a mean and needn't be a level. Weight in a distant band can pull a mark far out, and the centre too.", "In reality the 5f states of Pa are much changed by spin–orbit coupling and by correlation, which are left out, so their figures are only a rough guide.", "The shares of the highest filled and the lowest empty state are means over any states that are degenerate with them. Those within 0.3 eV can differ, since a flatter band nearby can outweigh that state.", "The rest of the states lies in shells that aren't named, such as most elements' outer s, or in no orbital, as between the atoms. Most metals' empty p shells aren't projected on, so their neighbours' counts and shares take in part of that weight.", "The empty d shell of Cs isn't projected on, so the other atoms' shares take in part of that weight.", "The d shell of Pa is wide enough to take in part of the neighbours' states, so its weight in the filled states can be too high.", "These states are calculated without spin–orbit coupling, which would split Br 4p, Cs 5p and I 5p.", "The remaining notes are on the crystal's structure and ground state.", "Few compounds of Pa have been made, so a missing competing phase is likelier than usual.", "A partly filled 5f shell has several states in r²SCAN, and a calculation can end in one that is up to 0.1 eV per atom above the lowest, with another gap and another ranking of the magnetic orders.", "r²SCAN puts the filled 5f levels of protactinium too high and the empty ones too low, so the real gap may be much wider than r²SCAN's, as it was by 1.5 to 2 eV in our tests of three dioxides.", "With spin–orbit coupling a gap in r²SCAN+rVV10 is usually too narrow, so it needn't be nearer the real one than the gap without.", "r²SCAN+rVV10 can choose the wrong magnetic order, or give one to a crystal that really has none."], "caution": "The crystal's structure or ground state is in some doubt; see the notes after the results.", "structure": {"cell": {"a": 13.787, "b": 8.392, "c": 6.752, "beta": 95.22}, "sites": [["Cs", "4i", 0.3396, 0, 0.7258], ["Pa", "2a", 0, 0, 0], ["I", "8j", 0.0985, 0.2575, 0.7729], ["Br", "4i", 0.1578, 0, 0.2832]], "relaxed_in": "r²SCAN+rVV10", "starting_structure": "a calculated one from the Alexandria database"}, "values": {"filled_shells": {"Cs 5p": {"electrons_per_atom": 6.0, "centre_eV": -8.82, "lower_mark_eV": -8.9, "upper_mark_eV": -8.8}, "Pa 6d": {"electrons_per_atom": 2.4, "centre_eV": null, "lower_mark_eV": null, "upper_mark_eV": -2.7}, "Pa 5f": {"electrons_per_atom": 1.8, "centre_eV": -1.07, "lower_mark_eV": -3.0, "upper_mark_eV": 0.0}, "I 5p": {"electrons_per_atom": 5.4, "centre_eV": -2.67, "lower_mark_eV": -3.8, "upper_mark_eV": -1.9}, "Br 4p": {"electrons_per_atom": 5.3, "centre_eV": -3.34, "lower_mark_eV": -4.4, "upper_mark_eV": -2.2}}, "shares_within_0.3_eV_of_the_valence_band_top_percent": {"Pa 5f": 100}, "shares_within_0.3_eV_of_the_conduction_band_bottom_percent": {"Pa 5f": 86, "I 5p": 7, "Br 4p": 4, "the rest": 3}, "shares_of_the_highest_filled_state_percent": {"Pa 5f": 100}, "shares_of_the_lowest_empty_state_percent": {"Pa 5f": 88, "I 5p": 7, "Br 4p": 1, "the rest": 3}}, "ground_state": {"method": "r²SCAN+rVV10", "program": "our DFT code", "energy_above_hull_meV_per_atom": 9, "magnetic_order": "antiferromagnetic", "kind_of_order_is_decided_in_this_method": false}, "notes_on_the_results": {"notes": ["Part of Pa 6d lies far down, among the s bands, which pull its lower mark down to −13.7 eV, and can pull its centre too, which comes out at −4.79 eV, so neither is given as a value.", "The highest energy at which Cs 5p holds most of the states is −8.74 eV, and the next band begins 4.05 eV above that.", "The remaining notes are on the crystal's structure and ground state.", "The ground state's moments on protactinium are the spins alone, without the orbital moments that spin–orbit coupling brings. The real moments on protactinium, and their order, may be quite different, or they may vanish.", "The magnetic order is undecided, since the lowest states are too close to rank with confidence.", "The gap depends on the order: in r²SCAN+rVV10 and on the same k-points, another state, with a net moment of 1.0 μB per formula unit, has a gap that is 0.06 eV narrower."]}, "run_times": {"this_property": ["Our DFT code, r²SCAN+rVV10 single point with density of states (18 atoms, 36 k-points, 288-point k-mesh for the density of states, spin-polarised): 3.4 min on 16 vCPUs (Intel Xeon)."]}}